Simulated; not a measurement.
{"formula": "AlSnTaO6", "space_group": "P-31c", "property": "electric field gradients and quadrupole couplings", "method": {"name": "r²SCAN", "program": "dft", "known_error": "In our tests on 74 crystals, 83 quadrupole couplings of various elements lay typically 10% from the measured ones, and within 25% four times in five, though small ones can be far off."}, "notes": ["The gradients are for atoms at rest. Vzz is the tensor's principal value of largest size. A coupling is the size of eQVzz/h, for the isotope's tabulated quadrupole moment Q (Stone, IAEA, INDC(NDS)-0833, 2021).", "Spin–orbit coupling is left out, which can move the gradients at and beside Sn and Ta. In our tests it moved some heavy elements' by next to nothing, and Bi's in Bi₂Se₃ by over half.", "The remaining notes are on the crystal's structure and ground state.", "In a wide-gap oxide of Ti, V, Nb, Ta, Mo or W, the gap in r²SCAN is typically 0 to 15% below the measured edge of absorption, by our tests."], "structure": {"cell": {"a": 4.996, "c": 8.906}, "sites": [["Al", "2c", "1/3", "2/3", 0.25], ["Sn", "2b", 0, 0, 0], ["Ta", "2d", "2/3", "1/3", 0.25], ["O", "12i", 0.0108, 0.35, 0.1327]], "relaxed_in": "r²SCAN", "starting_structure": "a calculated one from the Alexandria database"}, "values": {"sites": {"Al": {"Vzz_1e21_V_per_m2": 0.086, "asymmetry": 0.0, "Vzz_axis": "along c", "isotope": "27Al", "quadrupole_coupling_size_MHz": 0.303, "highest_NQR_line_MHz": 0.091}, "Sn": {"Vzz_1e21_V_per_m2": -0.74, "asymmetry": 0.0}, "Ta": {"Vzz_1e21_V_per_m2": 16.6, "asymmetry": 0.0, "isotope": "181Ta", "quadrupole_coupling_size_MHz": 1272, "highest_NQR_line_MHz": 273}, "O": {"Vzz_1e21_V_per_m2": 7.25, "asymmetry": 0.57, "isotope": "17O", "quadrupole_coupling_size_MHz": 4.49, "highest_NQR_line_MHz": 1.27}}}, "ground_state": {"method": "r²SCAN", "program": "dft", "energy_above_hull_meV_per_atom": 72, "magnetic_order": "none"}, "notes_on_the_results": {"notes": ["By Löwdin's projections, Al's p orbital along the axis of Vzz holds 0.42 electrons, and the two across it 0.44 each on average. These counts move charge from anions to cations, so they compare only between sites with like neighbours, and to about 0.03 electron. In our tests an imbalance of under 0.2 electron followed the gradient poorly."]}, "run_times": {"this_property": ["r²SCAN single point with electric field gradients (18 atoms, 320 k-points): 12 s on 4 vCPUs (AMD EPYC).", "r²SCAN single point (18 atoms, 320 k-points): 22 s on 4 vCPUs (AMD EPYC).", "Together these used 2.3 vCPU-minutes."]}}